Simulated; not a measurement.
{"formula": "Rb2CrSnBr6", "space_group": "I4/mmm", "property": "band gap", "method": {"name": "HSE06, without phonons or spin–orbit coupling", "program": "dft", "known_error": "In our tests on 44 magnetic insulators of 3d metals, HSE06 missed the measured gap, mostly an edge of absorption, by 0.7 eV on average, and was usually too wide."}, "notes": ["Whether the gap is direct is judged in the zone of the magnetic cell, which is twice as large as the crystal's primitive cell and folds its bands.", "HSE06 can hold up moments and open a false gap in a compound that is really a metal, as many with one d electron or a mixed valence are.", "HSE06 with spin–orbit coupling isn't set up here for magnets.", "Spin–orbit coupling, which is left out, may change this gap.", "The remaining notes are on the crystal's structure and ground state.", "r²SCAN+U+rVV10 can choose the wrong magnetic order, or give one to a crystal that really has none.", "With a U, an order of the d orbitals can distort a crystal far more than it really does."], "caution": "The crystal's structure or ground state is in some doubt; see the notes after the results.", "structure": {"cell": {"a": 7.822, "c": 10.86}, "sites": [["Rb", "4d", 0, 0.5, 0.25], ["Cr", "2a", 0, 0, 0], ["Sn", "2b", 0, 0, 0.5], ["Br", "4e", 0, 0, 0.2352], ["Br", "8h", 0.2409, 0.2409, 0]], "relaxed_in": "r²SCAN+U+rVV10 (U = 1 eV on Cr)", "starting_structure": "a calculated one from the Open Quantum Materials Database"}, "values": {"band_gap_eV": 0.61, "gap_type": "indirect", "least_direct_gap_eV": 0.77, "band_gap_with_spin_orbit_eV": null, "sizes_of_the_largest_moments_within_atomic_spheres_μB": {"Cr": 3.56}}, "ground_state": {"method": "r²SCAN+U+rVV10", "program": "dft", "energy_above_hull_meV_per_atom": 54, "band_gap_eV": 0.0, "band_gap_with_spin_orbit_eV": 0.0, "magnetic_order": "antiferromagnetic"}, "notes_on_the_results": {"notes": ["The structure was relaxed as a metal's, since r²SCAN+U+rVV10 leaves it no gap.", "The remaining notes are on the crystal's structure and ground state.", "The crystal's relaxation began in space group Fm-3m with 10 atoms in the primitive cell, and didn't keep that symmetry.", "Against the structure on which the magnetic orders were first compared, the lowest one's relaxation strains the crystal by up to 1.1% and shifts atoms by up to 0.04 Å.", "The crystal comes out as a metal with its U, which suits insulators: a U favours moments, and an order of charges or orbitals that would open a gap can be missed."]}, "run_times": {"this_property": ["HSE06 single point with band energies, 3 runs (20 atoms, 32 k-points, spin-polarised): from 73 s (bands at 3 k-points) to 2.4 min (bands at 2 k-points) on 32 vCPUs (Intel Xeon), summing to 5.9 min.", "PBEsol+U single point, 6 runs (20 atoms, 4 k-points, spin-polarised): 7 to 13 s each on 4 vCPUs (Intel Xeon), summing to 58 s.", "PBEsol+U search for the lowest filling of the orbitals (20 atoms, 4 k-points, spin-polarised, light settings): 8 s on 4 vCPUs (Intel Xeon).", "Together these used 3.2 vCPU-hours."]}}